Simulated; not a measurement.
{"formula": "Ba2CdPuO6", "space_group": "P2_1/c", "property": "orbital make-up of the electronic states", "method": {"name": "r²SCAN+U (U = 1 eV on Pu), with Löwdin's projections of the states", "program": "dft", "known_error": "We haven't tested it with a U on an f shell, and without a U another choice of orbitals often changes a share by 10 to 60% of itself, and typically moves a centre by 0.1 eV, or by 0.3 for an early metal's d and 0.7 for a metal's p."}, "notes": ["The DFT code projects the states on free atoms' orbitals, made orthogonal by Löwdin's method, and our own script averages over energy, so counts and shares are approximate.", "A shell's centre is the mean energy of the middle 80% of its filled states, over all its element's atoms, and its marks are the means around their 10% and 90% points. Its count includes its share of the bonds, so a formally empty shell has one too.", "What a shell has below the lowest energy that is counted, as in the 2s bands of N, O and F, is left out, so its count can be short.", "In our tests against measurement (in arXiv:1505.05245 and arXiv:2007.11150), r²SCAN put the d states of Zn and Cd 1.6 to 3.2 eV too high.", "Energies are from the valence-band top, and states are counted down to −12 eV, or −17 for Ba 5p and Cd 4d. A shell may have gaps between its marks, so its centre is a mean and needn't be a level. Weight in a distant band can pull a mark far out, and the centre too.", "The U lowers the filled states of the shell that it acts on and raises the empty ones, so these figures depend on its size.", "In reality the 5f states of Pu are much changed by spin–orbit coupling and by correlation, which are left out, so their figures are only a rough guide.", "The shares of the highest filled and the lowest empty state are means over any states that are degenerate with them. Those within 0.3 eV can differ, since a flatter band nearby can outweigh that state.", "The rest of the states lies in shells that aren't named, such as most elements' outer s, or in no orbital, as between the atoms. Most metals' empty p shells aren't projected on, so their neighbours' counts and shares take in part of that weight.", "The empty d shell of Ba is projected on for the shares, and not for the counts.", "The d shells of Ba and Pu are wide enough to take in part of the neighbours' states, so their weight in the filled states can be too high.", "These states are calculated without spin–orbit coupling, which would split Ba 5p.", "The remaining notes are on the crystal's structure and ground state.", "With spin–orbit coupling a gap in r²SCAN+U is usually too narrow, so it needn't be nearer the real one than the gap without.", "r²SCAN+U can choose the wrong magnetic order, or give one to a crystal that really has none."], "caution": "The crystal's structure or ground state is in some doubt; see the notes after the results.", "values": {"filled_shells": {"Ba 5p": {"electrons_per_atom": 5.9, "centre_eV": -11.4, "lower_mark_eV": -11.6, "upper_mark_eV": -10.6}, "Cd 4d": {"electrons_per_atom": 9.9, "centre_eV": -7.04, "lower_mark_eV": -7.2, "upper_mark_eV": -5.7}, "Pu 6d": {"electrons_per_atom": 1.7, "centre_eV": -3.53, "lower_mark_eV": -7.7, "upper_mark_eV": -2.8}, "Pu 5f": {"electrons_per_atom": 4.7, "centre_eV": -2.06, "lower_mark_eV": -3.3, "upper_mark_eV": -0.3}, "O 2p": {"electrons_per_atom": 4.9, "centre_eV": -2.44, "lower_mark_eV": -4.3, "upper_mark_eV": -1.1}}, "shares_within_0.3_eV_of_the_valence_band_top_percent": {"Pu 5f": 55, "O 2p": 38, "Ba 5d": 4, "the rest": 2}, "shares_within_0.3_eV_of_the_conduction_band_bottom_percent": {"Pu 5f": 78, "O 2p": 16, "Ba 5d": 2, "the rest": 3}, "shares_of_the_highest_filled_state_percent": {"Pu 5f": 53, "O 2p": 42, "Ba 5d": 3, "the rest": 2}, "shares_of_the_lowest_empty_state_percent": {"Pu 5f": 68, "O 2p": 19, "Ba 5d": 2, "Cd 4d": 1, "Pu 6d": 1, "the rest": 11}}, "structure": {"cell": {"a": 6.119, "b": 6.041, "c": 10.485, "beta": 125.26}, "sites": [["Ba", "4e", 0.2522, 0.0116, 0.7497], ["Cd", "2a", 0, 0, 0], ["Pu", "2d", 0.5, 0, 0.5], ["O", "4e", 0.2015, 0.0065, 0.2633], ["O", "4e", 0.2781, 0.7216, 0.0311], ["O", "4e", 0.3118, 0.2452, 0.0329]], "relaxed_in": "r²SCAN+U (U = 1 eV on Pu)", "starting_structure": "a calculated one from the Alexandria database"}, "ground_state": {"method": "r²SCAN+U", "program": "dft", "energy_above_hull_meV_per_atom": 0, "magnetic_order": "antiferromagnetic"}, "notes_on_the_results": {"notes": ["The highest energy at which Ba 5p holds most of the states is −11.16 eV, and the next band begins 3.75 eV above that.", "The remaining notes are on the crystal's structure and ground state.", "The ground state's moments on plutonium are the spins alone, without the orbital moments that spin–orbit coupling brings. The real moments on plutonium, and their order, may be quite different, or they may vanish.", "The electrons with a U may settle in several states, and this is the lowest that a search found in this cell.", "The ground state's band edges weren't searched for again with spin–orbit coupling, so its gap with that may be too wide."]}, "run_times": {"this_property": ["r²SCAN+U single point with density of states, 2 runs (40 atoms, 3×3×3 k-mesh, 7×7×7 k-mesh for the density of states, spin-polarised): 14 min each on 16 vCPUs (Intel Xeon).", "Of these, the runs added for the analysis of the shells (methods run: r²SCAN+U) used 3.8 vCPU-hours.", "Of these, the runs added for the analysis of the band edges (methods run: r²SCAN+U) used 3.7 vCPU-hours.", "A calculation may also rest on runs that weren't added for it."]}}